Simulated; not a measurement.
{"formula": "CaAg4In8", "space_group": "I4/mmm", "property": "Bader charges", "method": {"name": "r²SCAN, with Bader's analysis of the density", "program": "our DFT code", "known_error": "In our tests on over 100 crystals, our DFT code's and VASP's mean charges of an element differed by 0.01 e in the median, and by about 0.3 e at most, in perchlorates, where our DFT code's match a calculation with all the electrons."}, "notes": ["A Bader charge is not an oxidation state: in a salt it's usually smaller, and in an alloy it also counts how the atoms share the space.", "Our own script averages the atoms' charges, and gives any maximum of the density on a bond between two like atoms of a non-metal or metalloid to those atoms.", "Electrons between the atoms, as in an electride, count as an atom's unless the density has a maximum there."], "values": {"mean_charges_e": {"Ca": 1.39, "Ag": -0.35, "In": 0.0}, "mean_basin_volumes_Å3": {"Ca": 16.5, "Ag": 20.9, "In": 24.3}}, "structure": {"cell": {"a": 10.023, "c": 5.873}, "sites": [["Ca", "2a", 0, 0, 0], ["Ag", "8f", 0.25, 0.25, 0.25], ["In", "8i", 0.3452, 0, 0], ["In", "8j", 0.2848, 0.5, 0]], "relaxed_in": "r²SCAN", "starting_structure": "a calculated one from the Alexandria database"}, "ground_state": {"method": "r²SCAN", "program": "our DFT code", "energy_above_hull_meV_per_atom": 45, "magnetic_order": "none"}, "run_times": {"this_property": ["Our DFT code, r²SCAN single point with Bader charges (13 atoms, 320 k-points): 28 s on 4 vCPUs (AMD EPYC)."]}}